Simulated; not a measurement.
{"formula": "Zn7O2(AsO6)(AsO4)", "space_group": "Imma", "property": "electric field gradients and quadrupole couplings", "method": {"name": "r²SCAN", "program": "dft", "known_error": "In our tests on 74 crystals, 83 quadrupole couplings of various elements lay typically 10% from the measured ones, and within 25% four times in five, though small ones can be far off."}, "notes": ["The gradients are for atoms at rest. Vzz is the tensor's principal value of largest size. A coupling is the size of eQVzz/h, for the isotope's tabulated quadrupole moment Q (Stone, IAEA, INDC(NDS)-0833, 2021). A site's number counts its element's sites in the structure's order.", "The remaining notes are on the crystal's structure and ground state.", "The gap of an oxide of Zn, Cd, In or tetravalent Sn in r²SCAN is often half the real one."], "structure": {"cell": {"a": 5.835, "b": 18.117, "c": 8.478}, "sites": [["Zn", "4c", 0.25, 0.25, 0.25], ["Zn", "8g", 0.25, 0.0905, 0.25], ["Zn", "8h", 0, 0.0709, 0.6319], ["Zn", "8h", 0, 0.1638, 0.9791], ["As", "4a", 0, 0, 0], ["As", "4e", 0, 0.25, 0.6234], ["O", "8h", 0, 0.0086, 0.2166], ["O", "8h", 0, 0.17, 0.2206], ["O", "8h", 0, 0.1724, 0.7352], ["O", "8i", 0.2404, 0.25, 0.5102], ["O", "16j", 0.2211, 0.0736, 0.9955]], "relaxed_in": "r²SCAN", "starting_structure": "a guess, made by putting other elements into another crystal's structure, and relaxing or resizing it with learned potentials"}, "values": {"sites": {"Zn1": {"Vzz_1e21_V_per_m2": 6.81, "asymmetry": 0.02, "isotope": "67Zn", "quadrupole_coupling_size_MHz": 20.1, "highest_NQR_line_MHz": 6.03}, "Zn2": {"Vzz_1e21_V_per_m2": 5.09, "asymmetry": 0.03, "isotope": "67Zn", "quadrupole_coupling_size_MHz": 15.0, "highest_NQR_line_MHz": 4.5}, "Zn3": {"Vzz_1e21_V_per_m2": 5.19, "asymmetry": 0.23, "isotope": "67Zn", "quadrupole_coupling_size_MHz": 15.3, "highest_NQR_line_MHz": 4.55}, "Zn4": {"Vzz_1e21_V_per_m2": -2.96, "asymmetry": 0.54, "isotope": "67Zn", "quadrupole_coupling_size_MHz": 8.74, "highest_NQR_line_MHz": 2.49}, "As1": {"Vzz_1e21_V_per_m2": -0.52, "asymmetry": 0.15, "Vzz_axis": "along c (towards a neighbouring O)", "isotope": "75As", "quadrupole_coupling_size_MHz": 3.95, "highest_NQR_line_MHz": 1.98}, "As2": {"Vzz_1e21_V_per_m2": 1.93, "asymmetry": 0.53, "Vzz_axis": "along c", "isotope": "75As", "quadrupole_coupling_size_MHz": 14.5, "highest_NQR_line_MHz": 7.59}, "O1": {"Vzz_1e21_V_per_m2": 9.4, "asymmetry": 0.63, "isotope": "17O", "quadrupole_coupling_size_MHz": 5.82, "highest_NQR_line_MHz": 1.63}, "O2": {"Vzz_1e21_V_per_m2": -2.38, "asymmetry": 0.07, "isotope": "17O", "quadrupole_coupling_size_MHz": 1.47, "highest_NQR_line_MHz": 0.442}, "O3": {"Vzz_1e21_V_per_m2": 13.6, "asymmetry": 0.7, "isotope": "17O", "quadrupole_coupling_size_MHz": 8.4, "highest_NQR_line_MHz": 2.34}, "O4": {"Vzz_1e21_V_per_m2": 12.9, "asymmetry": 0.02, "isotope": "17O", "quadrupole_coupling_size_MHz": 7.99, "highest_NQR_line_MHz": 2.4}, "O5": {"Vzz_1e21_V_per_m2": 9.09, "asymmetry": 0.38, "isotope": "17O", "quadrupole_coupling_size_MHz": 5.63, "highest_NQR_line_MHz": 1.64}}}, "ground_state": {"method": "r²SCAN", "program": "dft", "energy_above_hull_meV_per_atom": 0, "magnetic_order": "none"}, "notes_on_the_results": {"notes": ["By Löwdin's projections, As1's p orbital along the axis of Vzz holds 0.67 electrons, and the two across it 0.68 each on average; As2's p orbital along the axis of Vzz holds 0.66 electrons, and the two across it 0.67 each on average. These counts move charge from anions to cations, so they compare only between sites with like neighbours, and to about 0.03 electron. In our tests an imbalance of under 0.2 electron followed the gradient poorly."]}, "run_times": {"this_property": ["r²SCAN single point with electric field gradients (42 atoms, 96 k-points): 13 s on 16 vCPUs (AMD EPYC).", "r²SCAN single point (42 atoms, 96 k-points): 42 s on 16 vCPUs (Intel Xeon).", "Together these used 15 vCPU-minutes."]}}